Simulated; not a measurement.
{"formula": "In2ZrBr4Cl2", "space_group": "C2/m", "property": "spin–orbit splittings at the band edges", "method": {"name": "r²SCAN with spin–orbit coupling", "program": "dft", "known_error": "In our tests on 11 semiconductors with no atom heavier than tellurium, r²SCAN's split-off energies were typically 5% under the measured ones (in Carrier and Wei, arXiv:cond-mat/0403409), while its gaps are usually too narrow, and its spin splittings have had only one test against measurement (Sakano et al., arXiv:1205.3005)."}, "notes": ["The bands, and so the gap, were made self-consistent with spin–orbit coupling, with no atom moved.", "The crystal has an inversion, which with time reversal keeps every level twofold, so no band's spins are split.", "Coordinates of k are in the reciprocal axes of the conventional cell.", "The remaining notes are on the crystal's structure and ground state.", "The gap of a halide in r²SCAN+rVV10 is typically 25 to 35% too narrow, by our tests."], "caution": "Some of these results are doubtful; see the notes after them.", "values": {"r²SCAN_gap_without_the_coupling_eV": 2.29, "r²SCAN_gap_with_the_coupling_eV": 2.27, "valence_top_at": "zone-boundary point k = (1, 0, 0)", "conduction_bottom_at": "Γ", "valence_spin_splitting_meV": 0, "valence_spin_splitting_coefficient_α_eV_Å": 0, "conduction_spin_splitting_meV": 0, "conduction_spin_splitting_coefficient_α_eV_Å": 0}, "structure": {"cell": {"a": 12.217, "b": 7.386, "c": 7.547, "beta": 127.55}, "sites": [["In", "4i", 0.2441, 0, 0.7392], ["Zr", "2a", 0, 0, 0], ["Br", "8j", 0.0397, 0.2502, 0.7951], ["Cl", "4i", 0.2467, 0, 0.3119]], "relaxed_in": "r²SCAN+rVV10", "starting_structure": "a calculated one from the Alexandria database"}, "ground_state": {"method": "r²SCAN+rVV10", "program": "dft", "energy_above_hull_meV_per_atom": 1, "magnetic_order": "none"}, "notes_on_the_results": {"notes": ["Without the coupling, the conduction edge at Γ has three levels within 269 meV. With it, the second pair of levels there lies 250 meV higher than the first, and the third 297 meV higher. The closest fit to one threefold level has a split-off energy of 65 meV. That doesn't count as a value, since unrelated levels can fit an energy so far under their spread by chance.", "Without the coupling, the valence edge isn't a threefold level that lies clear of the other bands, so it gets no split-off energy."]}, "run_times": {"this_property": ["r²SCAN single point, 2 runs (9 atoms): 7 s (36 k-points) and 14 s (144 k-points) on 4 vCPUs (Intel Xeon).", "r²SCAN single point with band energies, 2 runs (9 atoms, 36 k-points): 7 s (bands at 20 k-points) and 20 s (bands at 77 k-points) on 4 vCPUs (Intel Xeon).", "r²SCAN+SOC single point with band energies (9 atoms, 36 k-points, with a search for the band edges over many further k-points): 35 s on 16 vCPUs (Intel Xeon).", "Together these used 13 vCPU-minutes."]}}